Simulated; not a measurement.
{"formula": "LaFeCoP2", "space_group": "I-4m2", "property": "Bader charges", "method": {"name": "r²SCAN, with Bader's analysis of the density", "program": "our DFT code", "known_error": "In our tests on over 100 crystals, our DFT code's and VASP's mean charges of an element differed by 0.01 e in the median, and by about 0.3 e at most, in perchlorates, where our DFT code's match a calculation with all the electrons."}, "notes": ["A Bader charge is not an oxidation state: in a salt it's usually smaller, and in an alloy it also counts how the atoms share the space.", "Our own script averages the atoms' charges, and gives any maximum of the density on a bond between two like atoms of a non-metal or metalloid to those atoms.", "Electrons between the atoms, as in an electride, count as an atom's unless the density has a maximum there.", "The remaining notes are on the crystal's structure and ground state.", "r²SCAN puts the magnetic metals Cr, Fe and Co too low in energy beside many of their compounds, so one that has been made can seem unstable, most of all where that element is among its competing phases."], "structure": {"cell": {"a": 3.723, "c": 11.41}, "sites": [["La", "2a", 0, 0, 0], ["Fe", "2c", 0, 0.5, 0.25], ["Co", "2d", 0, 0.5, 0.75], ["P", "4e", 0, 0, 0.3503]], "relaxed_in": "r²SCAN", "starting_structure": "a calculated one from the Alexandria database"}, "values": {"mean_charges_e": {"La": 1.51, "Fe": 0.23, "Co": 0.05, "P": -0.89}, "mean_basin_volumes_Å3": {"La": 20.9, "Fe": 11.0, "Co": 11.3, "P": 17.9}}, "ground_state": {"method": "r²SCAN", "program": "our DFT code", "energy_above_hull_meV_per_atom": 36, "magnetic_order": "none"}, "run_times": {"this_property": ["Our DFT code, r²SCAN single point with Bader charges (5 atoms, 1,125 k-points): 26 s on 4 vCPUs (AMD EPYC)."]}}